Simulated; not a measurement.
{"series": "Core levels after adsorption of compounds of Mo on Ru(0001), with a quarter layer of O in hcp hollows (2×2)", "what_changes": "the ligands", "about": "These values are gathered from the members' own records, and the series may have further members that aren't given here. A pair of members is compared in the methods that have both. The methods disagree on it if two put it in opposite orders, each by more than any stated margin, and it's otherwise too close to tell if one is within that margin. Signs are counted likewise. A percentage is null where the mean size is within the margin. Agreement between methods doesn't show that they're right.", "quantities": [{"quantity": "Mo 3d5/2 binding energy from the Fermi level, in eV", "methods_and_checks": ["Plane-wave PAW DFT in VASP 6.6.1, as the difference of total energies with and without a core hole, corrected on a surface for the hole's periodic images. Each functional takes the same structure, which r²SCAN+rVV10 in our DFT code relaxed, mostly from a learned potential's proposal. Each element's binding energies are tied to one measured line, so the functionals' agreement on their size shows little, and it's their changes between members that test them. The runs have a frozen core, and on our test molecules r²SCAN's 2p shifts of Al, Si, P and S were on average 6 to 7% larger than all-electron PySCF's, by up to 0.6 eV, and some metals' were off by as large a share or more. A small shift whose initial- and final-state parts nearly cancel can be off by a larger one. A member with unlike atoms of an element gives the sort that its note names. Unless the quantity names an element, that atom can be of another element from one member to the next, as the one that binds comes first. Outside metals each face has its own zero, its vacuum level, so a change of binding energy between faces includes that of their potentials, and spectra wouldn't show it as it stands. Members can differ in their site and coverage, and their own records have the known errors."], "members": [{"member": "MoO2Cl2", "note": "3d5/2 of Mo in MoO2Cl2, bonded to 2 O and 2 Cl, and to O of the surface; its own record has a doubt; its sort is unchecked against measurements", "r²SCAN": 229.53, "RPBE": 229.33, "PBEsol": 229.3}, {"member": "MoOCl4", "note": "3d5/2 of Mo in MoOCl4, bonded to O and 4 Cl, and to O of the surface; its sort is unchecked against measurements", "r²SCAN": 229.69, "RPBE": 229.51, "PBEsol": 229.49}, {"member": "MoCl5", "note": "3d5/2 of Mo in MoCl5, bonded to 5 Cl, and to O of the surface; its own record has a doubt; its sort is unchecked against measurements", "r²SCAN": 228.67, "RPBE": 228.63, "PBEsol": 228.64}, {"member": "MoF6", "note": "3d5/2 of Mo in MoF6, bonded to 6 F, and to O of the surface; its own record has a doubt; its sort is unchecked against measurements", "r²SCAN": 230.82, "RPBE": 230.62, "PBEsol": 230.63}, {"member": "Mo(C6H6)2", "note": "3d5/2 of Mo in Mo(C6H6)2, bonded to 3 C, and to O and 3 Ru of the surface; its own record has a doubt; its sort is unchecked against measurements", "r²SCAN": 228.08, "RPBE": 228.03, "PBEsol": 228.04}, {"member": "Mo(NMe2)4", "note": "3d5/2 of Mo in Mo(NMe2)4, bonded to 4 N, and to O and Ru of the surface; its own record has a doubt; its sort is unchecked against measurements", "r²SCAN": 229.0, "RPBE": 228.88, "PBEsol": 228.88}, {"member": "Mo(NtBu)2(NMe2)2", "note": "3d5/2 of Mo in Mo(NtBu)2(NMe2)2, bonded to 4 N, and to O and Ru of the surface; its sort is unchecked against measurements", "r²SCAN": 229.37, "RPBE": 229.23, "PBEsol": 229.2}], "agreement": {"margin": 0.1, "all methods": {"on_each_member's_sign": {"agree": 7, "disagree": 0}, "on_each_pair's_order": {"agree": 20, "disagree": 0, "too_close_to_tell": 1}}, "RPBE against r²SCAN": {"on_each_member's_sign": {"agree": 7, "disagree": 0}, "on_each_pair's_order": {"agree": 20, "disagree": 0, "too_close_to_tell": 1}, "mean_difference": -0.133, "mean_absolute_difference_as_percent_of_the_mean_size": 0.1, "mean_absolute_difference_in_changes_between_members_as_percent_of_their_mean_size": 7.8}, "PBEsol against r²SCAN": {"on_each_member's_sign": {"agree": 7, "disagree": 0}, "on_each_pair's_order": {"agree": 20, "disagree": 0, "too_close_to_tell": 1}, "mean_difference": -0.14, "mean_absolute_difference_as_percent_of_the_mean_size": 0.1, "mean_absolute_difference_in_changes_between_members_as_percent_of_their_mean_size": 9.2}}}, {"quantity": "shift of the named atom's line from the free molecule's, in eV", "methods_and_checks": ["Plane-wave PAW DFT in VASP 6.6.1, as the difference of total energies with and without a core hole, corrected on a surface for the hole's periodic images. Each functional takes the same structure, which r²SCAN+rVV10 in our DFT code relaxed, mostly from a learned potential's proposal. Each element's binding energies are tied to one measured line, so the functionals' agreement on their size shows little, and it's their changes between members that test them. The runs have a frozen core, and on our test molecules r²SCAN's 2p shifts of Al, Si, P and S were on average 6 to 7% larger than all-electron PySCF's, by up to 0.6 eV, and some metals' were off by as large a share or more. A small shift whose initial- and final-state parts nearly cancel can be off by a larger one. A member with unlike atoms of an element gives the sort that its note names. Unless the quantity names an element, that atom can be of another element from one member to the next, as the one that binds comes first. Outside metals each face has its own zero, its vacuum level, so a change of binding energy between faces includes that of their potentials, and spectra wouldn't show it as it stands. Members can differ in their site and coverage, and their own records have the known errors."], "members": [{"member": "MoO2Cl2", "note": "3d5/2 of Mo in MoO2Cl2, bonded to 2 O and 2 Cl, and to O of the surface; counted from free MoO2Cl2's Mo bonded to 2 O and 2 Cl; its own record has a doubt; its sort is unchecked against measurements", "r²SCAN": -4.87, "RPBE": -4.8, "PBEsol": -4.54}, {"member": "MoOCl4", "note": "3d5/2 of Mo in MoOCl4, bonded to O and 4 Cl, and to O of the surface; counted from free MoOCl4's Mo bonded to O and 4 Cl; its sort is unchecked against measurements", "r²SCAN": -5.18, "RPBE": -5.02, "PBEsol": -4.74}, {"member": "MoF6", "note": "3d5/2 of Mo in MoF6, bonded to 6 F, and to O of the surface; counted from free MoF6's Mo bonded to 6 F; its own record has a doubt; its sort is unchecked against measurements", "r²SCAN": -7.64, "RPBE": -7.28, "PBEsol": -6.98}, {"member": "Mo(C6H6)2", "note": "3d5/2 of Mo in Mo(C6H6)2, bonded to 3 C, and to O and 3 Ru of the surface; counted from free Mo(C6H6)2's Mo bonded to 12 C; its own record has a doubt; its sort is unchecked against measurements", "r²SCAN": 0.87, "RPBE": 0.59, "PBEsol": 0.78}, {"member": "Mo(NMe2)4", "note": "3d5/2 of Mo in Mo(NMe2)4, bonded to 4 N, and to O and Ru of the surface; counted from free Mo(NMe2)4's Mo bonded to 4 N; its own record has a doubt; its sort is unchecked against measurements", "r²SCAN": 0.72, "RPBE": 0.58, "PBEsol": 0.9}, {"member": "Mo(NtBu)2(NMe2)2", "note": "3d5/2 of Mo in Mo(NtBu)2(NMe2)2, bonded to 4 N, and to O and Ru of the surface; counted from free Mo(NtBu)2(NMe2)2's Mo bonded to 4 N; its sort is unchecked against measurements", "r²SCAN": -0.59, "RPBE": -0.62, "PBEsol": -0.33}], "agreement": {"margin": 0.1, "all methods": {"on_each_member's_sign": {"agree": 6, "disagree": 0}, "on_each_pair's_order": {"agree": 14, "disagree": 1}}, "RPBE against r²SCAN": {"on_each_member's_sign": {"agree": 6, "disagree": 0}, "on_each_pair's_order": {"agree": 14, "disagree": 0, "too_close_to_tell": 1}, "mean_difference": 0.0233, "mean_absolute_difference_as_percent_of_the_mean_size": 5.2, "mean_absolute_difference_in_changes_between_members_as_percent_of_their_mean_size": 6.5}, "PBEsol against r²SCAN": {"on_each_member's_sign": {"agree": 6, "disagree": 0}, "on_each_pair's_order": {"agree": 14, "disagree": 1}, "mean_difference": 0.297, "mean_absolute_difference_as_percent_of_the_mean_size": 9.9, "mean_absolute_difference_in_changes_between_members_as_percent_of_their_mean_size": 7.1}}}, {"quantity": "Cl 2p3/2 binding energy from the Fermi level, in eV", "methods_and_checks": ["Plane-wave PAW DFT in VASP 6.6.1, as the difference of total energies with and without a core hole, corrected on a surface for the hole's periodic images. Each functional takes the same structure, which r²SCAN+rVV10 in our DFT code relaxed, mostly from a learned potential's proposal. Each element's binding energies are tied to one measured line, so the functionals' agreement on their size shows little, and it's their changes between members that test them. The runs have a frozen core, and on our test molecules r²SCAN's 2p shifts of Al, Si, P and S were on average 6 to 7% larger than all-electron PySCF's, by up to 0.6 eV, and some metals' were off by as large a share or more. A small shift whose initial- and final-state parts nearly cancel can be off by a larger one. A member with unlike atoms of an element gives the sort that its note names. Unless the quantity names an element, that atom can be of another element from one member to the next, as the one that binds comes first. Outside metals each face has its own zero, its vacuum level, so a change of binding energy between faces includes that of their potentials, and spectra wouldn't show it as it stands. Members can differ in their site and coverage, and their own records have the known errors."], "members": [{"member": "MoO2Cl2", "note": "2p3/2 of Cl in MoO2Cl2, bonded to Mo, and to Ru of the surface; its sort is unchecked against measurements", "r²SCAN": 198.37, "RPBE": 198.41, "PBEsol": 198.44}, {"member": "MoOCl4", "note": "2p3/2 of Cl in MoOCl4, bonded to Mo, and to 2 Ru of the surface; its sort is unchecked against measurements", "r²SCAN": 198.76, "RPBE": 198.84, "PBEsol": 198.92}, {"member": "MoCl5", "note": "2p3/2 of Cl in MoCl5, bonded to Mo, and to 2 Ru of the surface; its sort is unchecked against measurements", "r²SCAN": 198.64, "RPBE": 198.77, "PBEsol": 198.88}], "agreement": {"margin": 0.1, "all methods": {"on_each_member's_sign": {"agree": 3, "disagree": 0}, "on_each_pair's_order": {"agree": 2, "disagree": 0, "too_close_to_tell": 1}}, "RPBE against r²SCAN": {"on_each_member's_sign": {"agree": 3, "disagree": 0}, "on_each_pair's_order": {"agree": 2, "disagree": 0, "too_close_to_tell": 1}, "mean_difference": 0.0833, "mean_absolute_difference_as_percent_of_the_mean_size": 0.0, "mean_absolute_difference_in_changes_between_members_as_percent_of_their_mean_size": 23.1}, "PBEsol against r²SCAN": {"on_each_member's_sign": {"agree": 3, "disagree": 0}, "on_each_pair's_order": {"agree": 2, "disagree": 0, "too_close_to_tell": 1}, "mean_difference": 0.157, "mean_absolute_difference_as_percent_of_the_mean_size": 0.1, "mean_absolute_difference_in_changes_between_members_as_percent_of_their_mean_size": 43.6}}}, {"quantity": "O 1s binding energy from the Fermi level, in eV", "methods_and_checks": ["Plane-wave PAW DFT in VASP 6.6.1, as the difference of total energies with and without a core hole, corrected on a surface for the hole's periodic images. Each functional takes the same structure, which r²SCAN+rVV10 in our DFT code relaxed, mostly from a learned potential's proposal. Each element's binding energies are tied to one measured line, so the functionals' agreement on their size shows little, and it's their changes between members that test them. The runs have a frozen core, and on our test molecules r²SCAN's 2p shifts of Al, Si, P and S were on average 6 to 7% larger than all-electron PySCF's, by up to 0.6 eV, and some metals' were off by as large a share or more. A small shift whose initial- and final-state parts nearly cancel can be off by a larger one. A member with unlike atoms of an element gives the sort that its note names. Unless the quantity names an element, that atom can be of another element from one member to the next, as the one that binds comes first. Outside metals each face has its own zero, its vacuum level, so a change of binding energy between faces includes that of their potentials, and spectra wouldn't show it as it stands. Members can differ in their site and coverage, and their own records have the known errors."], "members": [{"member": "MoO2Cl2", "note": "1s of O in MoO2Cl2, bonded to Mo, and to 2 Ru of the surface; its sort is unchecked against measurements", "r²SCAN": 529.8, "RPBE": 529.89, "PBEsol": 530.13}, {"member": "MoOCl4", "note": "1s of O in MoOCl4, bonded to Mo, and to Ru of the surface; its sort is unchecked against measurements", "r²SCAN": 530.34, "RPBE": 530.36, "PBEsol": 530.54}], "agreement": {"margin": 0.1, "all methods": {"on_each_member's_sign": {"agree": 2, "disagree": 0}, "on_each_pair's_order": {"agree": 1, "disagree": 0}}, "RPBE against r²SCAN": {"on_each_member's_sign": {"agree": 2, "disagree": 0}, "on_each_pair's_order": {"agree": 1, "disagree": 0}, "mean_difference": 0.055, "mean_absolute_difference_as_percent_of_the_mean_size": 0.0, "mean_absolute_difference_in_changes_between_members_as_percent_of_their_mean_size": 13.0}, "PBEsol against r²SCAN": {"on_each_member's_sign": {"agree": 2, "disagree": 0}, "on_each_pair's_order": {"agree": 1, "disagree": 0}, "mean_difference": 0.265, "mean_absolute_difference_as_percent_of_the_mean_size": 0.0, "mean_absolute_difference_in_changes_between_members_as_percent_of_their_mean_size": 24.1}}}, {"quantity": "shift from the substrate's own line, of a surface atom that the species has changed, in eV", "methods_and_checks": ["Plane-wave PAW DFT in VASP 6.6.1, as the difference of total energies with and without a core hole, corrected on a surface for the hole's periodic images. Each functional takes the same structure, which r²SCAN+rVV10 in our DFT code relaxed, mostly from a learned potential's proposal. Each element's binding energies are tied to one measured line, so the functionals' agreement on their size shows little, and it's their changes between members that test them. The runs have a frozen core, and on our test molecules r²SCAN's 2p shifts of Al, Si, P and S were on average 6 to 7% larger than all-electron PySCF's, by up to 0.6 eV, and some metals' were off by as large a share or more. A small shift whose initial- and final-state parts nearly cancel can be off by a larger one. A member with unlike atoms of an element gives the sort that its note names. Unless the quantity names an element, that atom can be of another element from one member to the next, as the one that binds comes first. Outside metals each face has its own zero, its vacuum level, so a change of binding energy between faces includes that of their potentials, and spectra wouldn't show it as it stands. Members can differ in their site and coverage, and their own records have the known errors."], "members": [{"member": "MoO2Cl2", "note": "3d5/2 of surface Ru bonded to O and 9 Ru, and to O of the species; its sort is unchecked against measurements", "r²SCAN": 0.19, "RPBE": 0.15, "PBEsol": 0.15}, {"member": "MoOCl4", "note": "3d5/2 of surface Ru bonded to 9 Ru, and to O of the species; its sort is unchecked against measurements", "r²SCAN": -0.33, "RPBE": -0.3, "PBEsol": -0.27}, {"member": "MoCl5", "note": "3d5/2 of surface Ru bonded to 9 Ru, and to Cl of the species; its sort is unchecked against measurements", "r²SCAN": -0.32, "RPBE": -0.29, "PBEsol": -0.27}, {"member": "MoF6", "note": "3d5/2 of surface Ru bonded to 9 Ru, and to F of the species; its own record has a doubt; its sort is unchecked against measurements", "r²SCAN": -0.28, "RPBE": -0.26, "PBEsol": -0.23}, {"member": "Mo(C6H6)2", "note": "3d5/2 of surface Ru bonded to 9 Ru, and to Mo of the species; its own record has a doubt; its sort is unchecked against measurements", "r²SCAN": 0.01, "RPBE": 0.0, "PBEsol": -0.02}, {"member": "Mo(NMe2)4", "note": "3d5/2 of surface Ru bonded to 9 Ru, and to N of the species; its own record has a doubt; its sort is unchecked against measurements", "r²SCAN": -0.32, "RPBE": -0.3, "PBEsol": -0.27}, {"member": "Mo(NtBu)2(NMe2)2", "note": "3d5/2 of surface Ru bonded to 9 Ru, and to N of the species; its sort is unchecked against measurements", "r²SCAN": -0.31, "RPBE": -0.29, "PBEsol": -0.26}], "agreement": {"margin": 0.1, "all methods": {"on_each_member's_sign": {"agree": 6, "disagree": 0, "too_close_to_tell": 1}, "on_each_pair's_order": {"agree": 11, "disagree": 0, "too_close_to_tell": 10}}, "RPBE against r²SCAN": {"on_each_member's_sign": {"agree": 6, "disagree": 0, "too_close_to_tell": 1}, "on_each_pair's_order": {"agree": 11, "disagree": 0, "too_close_to_tell": 10}, "mean_difference": 0.01, "mean_absolute_difference_as_percent_of_the_mean_size": 9.7, "mean_absolute_difference_in_changes_between_members_as_percent_of_their_mean_size": 12.8}, "PBEsol against r²SCAN": {"on_each_member's_sign": {"agree": 6, "disagree": 0, "too_close_to_tell": 1}, "on_each_pair's_order": {"agree": 11, "disagree": 0, "too_close_to_tell": 10}, "mean_difference": 0.0271, "mean_absolute_difference_as_percent_of_the_mean_size": 18.7, "mean_absolute_difference_in_changes_between_members_as_percent_of_their_mean_size": 20.4}}}, {"quantity": "C 1s binding energy from the Fermi level, in eV", "methods_and_checks": ["Plane-wave PAW DFT in VASP 6.6.1, as the difference of total energies with and without a core hole, corrected on a surface for the hole's periodic images. Each functional takes the same structure, which r²SCAN+rVV10 in our DFT code relaxed, mostly from a learned potential's proposal. Each element's binding energies are tied to one measured line, so the functionals' agreement on their size shows little, and it's their changes between members that test them. The runs have a frozen core, and on our test molecules r²SCAN's 2p shifts of Al, Si, P and S were on average 6 to 7% larger than all-electron PySCF's, by up to 0.6 eV, and some metals' were off by as large a share or more. A small shift whose initial- and final-state parts nearly cancel can be off by a larger one. A member with unlike atoms of an element gives the sort that its note names. Unless the quantity names an element, that atom can be of another element from one member to the next, as the one that binds comes first. Outside metals each face has its own zero, its vacuum level, so a change of binding energy between faces includes that of their potentials, and spectra wouldn't show it as it stands. Members can differ in their site and coverage, and their own records have the known errors."], "members": [{"member": "Mo(C6H6)2", "note": "1s of C in Mo(C6H6)2, bonded to H, 2 C and Mo, and to Ru of the surface; its own record has a doubt; its sort is unchecked against measurements", "r²SCAN": 284.48, "RPBE": 284.48, "PBEsol": 284.59}, {"member": "Mo(NMe2)4", "note": "1s of C in Mo(NMe2)4, bonded to 3 H and N; its own record has a doubt; its sort is unchecked against measurements", "r²SCAN": 284.92, "RPBE": 284.93, "PBEsol": 284.9}, {"member": "Mo(NtBu)2(NMe2)2", "note": "1s of C in Mo(NtBu)2(NMe2)2, bonded to 3 H and C, and to Ru of the surface; its sort is unchecked against measurements", "r²SCAN": 284.26, "RPBE": 284.28, "PBEsol": 284.26}], "agreement": {"margin": 0.1, "all methods": {"on_each_member's_sign": {"agree": 3, "disagree": 0}, "on_each_pair's_order": {"agree": 3, "disagree": 0}}, "RPBE against r²SCAN": {"on_each_member's_sign": {"agree": 3, "disagree": 0}, "on_each_pair's_order": {"agree": 3, "disagree": 0}, "mean_difference": 0.01, "mean_absolute_difference_as_percent_of_the_mean_size": 0.0, "mean_absolute_difference_in_changes_between_members_as_percent_of_their_mean_size": 3.0}, "PBEsol against r²SCAN": {"on_each_member's_sign": {"agree": 3, "disagree": 0}, "on_each_pair's_order": {"agree": 3, "disagree": 0}, "mean_difference": 0.03, "mean_absolute_difference_as_percent_of_the_mean_size": 0.0, "mean_absolute_difference_in_changes_between_members_as_percent_of_their_mean_size": 19.7}}}, {"quantity": "N 1s binding energy from the Fermi level, in eV", "methods_and_checks": ["Plane-wave PAW DFT in VASP 6.6.1, as the difference of total energies with and without a core hole, corrected on a surface for the hole's periodic images. Each functional takes the same structure, which r²SCAN+rVV10 in our DFT code relaxed, mostly from a learned potential's proposal. Each element's binding energies are tied to one measured line, so the functionals' agreement on their size shows little, and it's their changes between members that test them. The runs have a frozen core, and on our test molecules r²SCAN's 2p shifts of Al, Si, P and S were on average 6 to 7% larger than all-electron PySCF's, by up to 0.6 eV, and some metals' were off by as large a share or more. A small shift whose initial- and final-state parts nearly cancel can be off by a larger one. A member with unlike atoms of an element gives the sort that its note names. Unless the quantity names an element, that atom can be of another element from one member to the next, as the one that binds comes first. Outside metals each face has its own zero, its vacuum level, so a change of binding energy between faces includes that of their potentials, and spectra wouldn't show it as it stands. Members can differ in their site and coverage, and their own records have the known errors."], "members": [{"member": "Mo(NMe2)4", "note": "1s of N in Mo(NMe2)4, bonded to 2 C and Mo, and to Ru of the surface; its own record has a doubt; its sort is unchecked against measurements", "r²SCAN": 397.79, "RPBE": 397.87, "PBEsol": 398.06}, {"member": "Mo(NtBu)2(NMe2)2", "note": "1s of N in Mo(NtBu)2(NMe2)2, bonded to C and Mo, and to 2 Ru of the surface; its sort is unchecked against measurements", "r²SCAN": 397.43, "RPBE": 397.51, "PBEsol": 397.74}], "agreement": {"margin": 0.1, "all methods": {"on_each_member's_sign": {"agree": 2, "disagree": 0}, "on_each_pair's_order": {"agree": 1, "disagree": 0}}, "RPBE against r²SCAN": {"on_each_member's_sign": {"agree": 2, "disagree": 0}, "on_each_pair's_order": {"agree": 1, "disagree": 0}, "mean_difference": 0.08, "mean_absolute_difference_as_percent_of_the_mean_size": 0.0, "mean_absolute_difference_in_changes_between_members_as_percent_of_their_mean_size": 0.0}, "PBEsol against r²SCAN": {"on_each_member's_sign": {"agree": 2, "disagree": 0}, "on_each_pair's_order": {"agree": 1, "disagree": 0}, "mean_difference": 0.29, "mean_absolute_difference_as_percent_of_the_mean_size": 0.1, "mean_absolute_difference_in_changes_between_members_as_percent_of_their_mean_size": 11.1}}}]}